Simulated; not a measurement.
{"formula": "Y2Se2S", "space_group": "Cmcm", "property": "large polarons", "method": {"name": "r²SCAN, by Fröhlich's model and Feynman's solution of it, from the band masses, the Born charges and the vibrations at Γ", "program": "dft", "known_error": "In our tests on six simple semiconductors and halides, the electrons' coupling lay within 20% of the value that follows from measurements in five (listed by Devreese, arXiv:cond-mat/0004497) and was half of it in CuCl (whose measured phonon we took from memory), and holes, edges of d or f bands and compounds of Pb, Bi or Po weren't tested."}, "notes": ["Spin–orbit coupling is left out. Where an edge is made of the levels of Se, other than s levels, it can change that carrier's mass severalfold, and the other values change with the mass.", "Masses are in electron masses, at the polar phonons' energy from each band edge, and α is the Fröhlich coupling. The model leaves out short-range forces, which can trap a carrier whatever its α.", "Here k is in the reciprocal vectors of the cell that is given."], "caution": "Some of these results are doubtful; see the notes after them.", "values": {"electron_frohlich_coupling": 1.35, "electron_polaron_binding_meV": 41, "electron_polaron_mass_m_e": 0.73, "hole_frohlich_coupling": 1.34, "hole_polaron_binding_meV": 41, "hole_polaron_mass_m_e": 0.72, "mean_longitudinal_polar_phonon_meV": 30}, "structure": {"cell": {"a": 3.969, "b": 13.076, "c": 9.535}, "sites": [["Y", "4a", 0, 0, 0], ["Y", "4c", 0, 0.2622, 0.25], ["Se", "8f", 0, 0.3521, 0.5669], ["S", "4c", 0, 0.9044, 0.25]], "relaxed_in": "r²SCAN", "starting_structure": "a guess, made by putting other elements into another crystal's structure, and relaxing or resizing it with learned potentials"}, "ground_state": {"method": "r²SCAN", "program": "dft", "energy_above_hull_meV_per_atom": 13, "magnetic_order": "none"}, "notes_on_the_results": {"notes": ["ε∞ is 7.33 and ε₀ is 18.2, and 1/ε∞ − 1/ε₀, as a mean over directions, is 0.0814. The longitudinal polar modes that screen most lie between 18 and 41 meV.", "Electrons, at the zone-boundary point k = (0, 1, 0): the conductivity mass is 0.57, and α uses ⟨√m⟩² = 0.58. Summed over the polar modes, α is 1.35, and with a mean phonon of 30 meV the length √(ħ/2mω) is 14.8 Å. The polaron is bound by 40.9 meV, and its mass is 0.73.", "Holes, at Γ: the conductivity mass is 0.54, and α uses ⟨√m⟩² = 0.59. Summed over the polar modes, α is 1.34, and with a mean phonon of 30 meV the length √(ħ/2mω) is 14.6 Å. The polaron is bound by 41.3 meV, and its mass is 0.72. With the band's anisotropy, the coupling is taken to add to the polaron's mass as α = 1.55 would in a round band. By direction and band, the masses run from about 0.30 to 0.93 or more, so one mass stands for them only roughly.", "With so narrow a calculated gap, ε∞ and a light band's mass can be far off, and the polarons' values with them.", "The remaining notes are on the crystal's structure and ground state.", "At its size, the gap in r²SCAN is typically 20 to 40% too narrow, by our tests, and can be under half the real one."]}, "run_times": {"this_property": ["r²SCAN DFPT Γ-point phonons, permittivity and Born charges with their ground state (10 atoms, 96 k-points, further k-points of its own for the field's response): 37 s on 16 vCPUs (AMD EPYC).", "r²SCAN single point with band energies, 2 runs (10 atoms, 96 k-points, bands at 56 k-points): 19 to 20 s each on 4 vCPUs (AMD EPYC).", "Together these used 12 vCPU-minutes."]}}